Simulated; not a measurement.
{"formula": "YZr4N4", "space_group": "I4/m", "property": "surface energy and work function", "of": {"face": "(3 1 0)", "termination": "YZr4N4, with YZr4N4 at 2.35 Å beneath it as cut"}, "method": {"name": "r²SCAN on a slab", "program": "dft", "known_error": "In our r²SCAN tests, work functions were 0.2 eV too low on average and up to 0.7 (37 faces of 16 crystals), and five elements' mean surface energies within 21% of measurement; compounds' are untested."}, "notes": ["The surface stress is rough: in our test on one face of a metal, it went from 0.8 to 1.9 N/m with the mesh and the thickness.", "The cut breaks 22.3 Zr–Zr (3.20 to 3.51 Å), 14.9 Y–Zr (3.20 to 3.38 Å), 11.2 Zr–N (2.21 to 2.34 Å) and 3.7 Y–N (2.41 Å) bonds per nm², for the two new faces together.", "The slab is bare and stoichiometric. A learned potential (PET-OMat) chose its cut and starting positions, from which r²SCAN relaxed it. A reconstruction may have been missed, and no other thickness was tried."], "structure": {"cell": {"a": 7.426, "c": 4.574}, "sites": [["Y", "2a", 0, 0, 0], ["Zr", "8h", 0.1847, 0.3888, 0], ["N", "8h", 0.1014, 0.6922, 0]], "relaxed_in": "r²SCAN", "starting_structure": "a calculated one from the Alexandria database", "slab": {"atoms": 45, "thickness_A": 11.7, "surface_cell": {"a": 4.57, "b": 11.96, "gamma": 79.0}}}, "values": {"surface_energy_J_per_m2": 1.46, "work_function_eV": 2.73, "tensile_surface_stress_averaged_over_directions_N_per_m": 3.3, "outer_atoms_move_out_from_slab_middle_A": {"Zr": -0.13, "N": 0.02, "Y": 0.14}}, "ground_state": {"method": "r²SCAN", "program": "dft", "energy_above_hull_meV_per_atom": 37, "magnetic_order": "none"}, "run_times": {"this_property": ["The learned potential PET-OMat, first guess at the structure, which DFT may not use (9 atoms): 7 s on 4 vCPUs (Intel Xeon).", "The learned potential PET-OMat, screening and relaxations of candidate slabs, 3 runs (at most 112 atoms): from 49 s (1 face) to 2.2 min (14 faces) on 16 vCPUs, summing to 3.9 min.", "r²SCAN relaxation in a fixed cell (45 atoms, 32 k-points, cell with vacuum, 7 steps): 67 s on 16 vCPUs (AMD EPYC).", "r²SCAN single point (45 atoms, 60 k-points, cell with vacuum): 70 s on 16 vCPUs (AMD EPYC).", "r²SCAN single point, 3 runs: from 1.9 min (18 atoms, 936 k-points) to 3.1 min (9 atoms, 1,680 k-points) on 4 vCPUs, summing to 7.5 min.", "r²SCAN relaxation in a fixed cell, 4 runs (cell with vacuum): from 40 s (27 atoms, 40 k-points, 6 steps) to 85 s (54 atoms, 24 k-points, 7 steps) on 16 vCPUs (AMD EPYC), summing to 4.0 min.", "r²SCAN single point, 4 runs (cell with vacuum): from 49 s (27 atoms, 144 k-points) to 67 s (54 atoms, 72 k-points) on 16 vCPUs (AMD EPYC), summing to 3.9 min.", "r²SCAN single point, 2 runs (9 atoms): 2.0 min (1,872 k-points) and 2.4 min (1,728 k-points) on 4 vCPUs (Intel Xeon).", "Together these used 4.5 vCPU-hours.", "These runs were for 5 cuts of its faces together."]}}